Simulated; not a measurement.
{"step": "CH3Cl* → CH3* + Cl*", "face": "Rh(211)", "about": "Part of a network of reactions for the thermal atomic layer deposition of Rh on itself. The slab was cut from the crystal at rev-vdW-DF2's lattice (a = 3.811 Å), and is 8.4 Å thick, with its lowest 50% of atoms held. It has (111) terraces three atoms wide, between (100) steps. In rev-vdW-DF2's tests of this slab with Cl, CO and an adatom, a finer k-mesh than the energies' moved an energy of adsorption by up to 0.02 eV (1.3%), a wider cell (where the site was the same) by 0.006 eV (0.4%), and more held layers by 0.03 eV (1.7%), where the percentages are of those energies' mean size. The clean slab has no moment in rev-vdW-DF2, but r²SCAN+rVV10 has a magnetic state that is 2 meV an atom lower, which isn't used.", "method": "Plane-wave PAW DFT in our DFT code. rev-vdW-DF2 made the structures and vibrations, from starts that learned potentials proposed, and r²SCAN+rVV10, optB88-vdW and RPBE are single points on those structures. optB88-vdW is close kin to rev-vdW-DF2, so their agreement shows little, and RPBE has no dispersion, so it binds large fragments too weakly. A star marks what is adsorbed. Each fragment is alone in its cell on a clean face, where a film that grows is crowded and rough. Energies are electronic, with no zero-point energy unless they say so. The slab is Rh72, with its lowest 36 atoms held, in a cell of 1.07 nm² by 25 Å, with a dipole correction. Its k-mesh is 2×2 shifted for structures and 3×3 for energies, which are extrapolated from a Gaussian smearing of 0.2 eV. Each energy had a search for lower electronic states. rev-vdW-DF2's also tested for a magnet, and the other methods have spin only where it found one. Wavenumbers are with the slab held still, so by the reduced mass the stretch of a bond to one of its atoms is too low, by up to about half where that atom is much the lighter. Reactants and products are each at their lowest found, and apart, from runs that aren't among those timed here. Free molecules and solids were relaxed in rev-vdW-DF2 too, in cells and meshes of their own, and each method has one cutoff for them and the slab. Atoms count as bonded within 1.22 times the sum of their covalent radii plus 0.1 Å, and hollows of different stacking aren't told apart.", "search": "The learned potential PET-MAD began 18 scans and 40 guesses with the bonds half made, and refined the lowest, which it also tried at 24 other places. Another learned potential climbed from 32 copies of the lowest tops. DFT tried 2 of the lowest paths, and a lower one may exist. Moves between sites and conformers are taken to be faster than the step. One calculator jumped between all these structures, which is the likely cause of any warning on its trajectory's energy.", "known_errors": ["Against 15 barriers of small molecules on Ru, Rh, Ir and NiAl, derived from measurements (three are those of functionals that match molecular beams, one of them RPBE), the mean absolute error was 0.41 eV (46% of the mean size) in rev-vdW-DF2, 0.50 (55%) in r²SCAN+rVV10, 0.35 (39%) in optB88-vdW and 0.16 (18%) in RPBE. On average rev-vdW-DF2 put the 7 from the gas 0.56 eV (77%) too low, the 5 splittings on the surface 0.29 eV (31%) too low and the 3 recombinations 0.28 eV (22%) too high. In rev-vdW-DF2, 29 differences between them of over 0.2 eV (0.87 on average) were 58% off, and 86% had the right sign. So rev-vdW-DF2 missed our pass mark (0.2 eV and 25%, with differences under 50% off and 85% right in sign). RPBE met it. Trends between faces are barely tested. No measured case had a halogen, a precursor or a large ligand, or was on Mo or a silicide.", "A random 162 steps were searched again on PET-MAD alone, about three times as hard and from another seed. In rev-vdW-DF2 its top was over 0.1 eV lower (about 14% of a typical barrier) in 24, and that much higher in 11. Only 10 of the lower ones were converged saddles that lead to the products, and those were at most 0.5 eV lower.", "As a test of the program alone, VASP made r²SCAN+rVV10 single points on the same structures for 1099 steps of smaller fragments without spin. Its barriers differed from our DFT code's by a mean 0.004 eV (0.6% of their mean size), and by at most 0.03."], "outcome": "The top is a saddle that was converged on DFT's forces, with a negative curvature along its mode. DFT relaxations from its two sides gave the structures before and after it. Those could stop at 0.05 eV/Å, so either may be a shelf and no true minimum.", "top_above_the_reactants_eV": {"rev-vdW-DF2": 0.52, "r²SCAN+rVV10": 0.56, "optB88-vdW": 0.49, "RPBE": 0.69, "range": "0.20 eV, 35% of their mean size (0.07 eV without RPBE)"}, "top_above_the_free_molecule_eV": {"rev-vdW-DF2": -0.35, "r²SCAN+rVV10": -0.49, "optB88-vdW": -0.38, "RPBE": 0.55, "range": "1.04 eV, 235% of their mean size (0.14 eV without RPBE)", "signs": "differ, but only by RPBE's"}, "reaction_energy_eV": {"rev-vdW-DF2": -1.55, "r²SCAN+rVV10": -1.73, "optB88-vdW": -1.52, "RPBE": -1.51, "range": "0.22 eV, 14% of their mean size (0.21 eV without RPBE)", "signs": "agree"}, "rates": {"about": "By transition-state theory, at kT/h over the highest in free energy of the top and the two sides, with no tunnelling, diffusion or count of equivalent paths. Where two fragments meet, a constant is per site, and is to be multiplied by both coverages. The adsorbate's atoms vibrate harmonically on a rigid slab, with imaginary modes and those under 50 cm⁻¹ raised to that, which understates the entropy of what is loosely bound.", "°C": [200, 300, 400], "forward": {"rev-vdW-DF2_zero_point_change_to_the_top_eV": -0.08, "rev-vdW-DF2_prefactor_over_the_top_at_300_°C_per_s": "2.9e+12", "log10_rate_constant_per_s": {"rev-vdW-DF2": [7.8, 8.6, 9.3], "r²SCAN+rVV10": [7.3, 8.3, 9.0], "optB88-vdW": [8.1, 8.9, 9.5], "RPBE": [5.9, 7.1, 8.0], "range": [2.2, 1.8, 1.5], "range_without_RPBE": [0.8, 0.6, 0.5]}}, "backward": {"rev-vdW-DF2_zero_point_change_to_the_top_eV": 0.01, "rev-vdW-DF2_prefactor_over_the_top_at_300_°C_per_s": "1.7e+13", "log10_rate_constant_per_s": {"rev-vdW-DF2": [-9.0, -5.0, -2.3], "r²SCAN+rVV10": [-11.2, -6.9, -3.9], "optB88-vdW": [-8.3, -4.5, -1.8], "RPBE": [-10.3, -6.2, -3.2], "range": [2.9, 2.4, 2.1], "range_without_RPBE": [2.9, 2.4, 2.1]}}, "from_the_gas": {"about": "Of an ideal gas that is trapped at every collision, and then either leaves or takes this step, on 15 sites a nm².", "collisions_per_site_and_s_at_10_Pa": [11000.0, 10000.0, 9500.0], "log10_chance_per_collision": {"rev-vdW-DF2": [0.0, -0.1, -0.2], "r²SCAN+rVV10": [0.0, 0.0, 0.0], "optB88-vdW": [0.0, 0.0, -0.1], "RPBE": [-8.3, -7.2, -6.3], "range": [8.3, 7.2, 6.3], "range_without_RPBE": [0.0, 0.1, 0.2]}}}, "in_rev-vdW-DF2": {"apart": {"CH3Cl*": "Cl to 2 Rh", "CH3*": "C to 2 Rh; H to 1 Rh", "Cl*": "Cl to 2 Rh"}, "along_the_path": {"before": {"eV_against_the_top_on_the_structures_mesh": -0.49, "parting_C1–Cl5_Å": 1.84, "bonded": "Cl to 2 Rh"}, "top": {"eV_against_the_top_on_the_structures_mesh": 0.0, "parting_C1–Cl5_Å": 2.3, "bonded": "Cl to 2 Rh"}, "after": {"eV_against_the_top_on_the_structures_mesh": -1.66, "parting_C1–Cl5_Å": 3.82, "bonded": "C to 1 Rh; Cl to 2 Rh"}}, "at_the_top": {"bonds_to_the_slab_Å": {"Cl5–Rh(s)": [2.41, 2.42]}, "own_bonds_Å": {"C1–H2": 1.09, "C1–H3": 1.09, "C1–H4": 1.09}, "bader_charge_e": -0.13, "bader_charges_e": {"C1": -0.07, "H2": 0.07, "H3": 0.09, "H4": 0.09, "Cl5": -0.32}, "work_function_eV": {"clean": 5.15, "with_it": 4.85}, "d_band_centre_of_the_bonded_atoms_when_clean_eV": -1.59, "largest_move_of_a_slab_atom_Å": 0.06, "wavenumbers_cm-1": "393i 61 86 127 132 171 198 660 745 918 1320 1347 2950 3135 3148", "structure_Å": "C1 0.00 0.00 1.74; H2 0.27 0.34 2.74; H3 -0.75 0.57 1.18; H4 0.71 -0.64 1.21; Cl5 -1.47 -1.77 1.90; Rh(s) -0.84 -3.18 0.04; Rh(s) -2.98 -1.43 0.04"}}, "notes": ["No barrier was sought between the gas and its adsorbed state."], "run_times": ["a search for a fragment's poses with the learned potential PET-MAD (77 atoms): 151 s on 16 vCPUs (AMD EPYC).", "a search for a step's saddles with the learned potential PET-MAD (77 atoms): 1,162 s on 16 vCPUs (Intel Xeon).", "rev-vdW-DF2 search for a saddle and its ends in our DFT code, with the learned potential PET-MAD choosing the steps (77 atoms): 896 s on 16 vCPUs (Intel Xeon).", "rev-vdW-DF2 relaxation of a slab in our DFT code (72 atoms): 34 s on 16 vCPUs (AMD EPYC).", "rev-vdW-DF2 single point on a slab in our DFT code, with a search for lower electronic states, 3 runs (72 to 77 atoms): 25 to 363 s each on 16 vCPUs (AMD EPYC).", "r²SCAN+rVV10 single point on a slab in our DFT code, with a search for lower electronic states, 2 runs (72 to 77 atoms): 122 to 242 s each on 16 vCPUs (AMD EPYC, Intel Xeon).", "optB88-vdW single point on a slab in our DFT code, with a search for lower electronic states, 2 runs (72 to 77 atoms): 38 to 62 s each on 16 vCPUs (AMD EPYC).", "RPBE single point on a slab in our DFT code, with a search for lower electronic states, 2 runs (72 to 77 atoms): 29 to 109 s each on 16 vCPUs (AMD EPYC, Intel Xeon).", "searches for saddles and their ends with a learned potential, and not DFT (77 atoms): 10 s on one shared H100.", "rev-vdW-DF2 force constants of an adsorbate by finite differences in our DFT code (77 atoms): 1,294 s on 16 vCPUs (Intel Xeon)."]}